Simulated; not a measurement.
{"formula": "Ba8PdPt3", "space_group": "R-3m", "property": "plasma frequency and Fermi velocity", "method": {"name": "r²SCAN+rVV10", "program": "The DFT code and BoltzTraP2 26.3.1", "known_error": "In our tests on 28 metals, its plasma frequencies missed the measured ones by 13% in the median and were mostly too high, most of all in the magnets Fe and FeSn, at 1.7 and 2.6 times the measured."}, "notes": ["BoltzTraP2 interpolated the bands from 344 irreducible k-points. The sums over the Fermi surface are at 300 K, without spin–orbit coupling. The plasma frequency is Drude's, unscreened. All electrons are taken to have one mean free path λ, which isn't calculated. Correlations that make electrons heavier are left out."], "values": {"plasma_frequency_eV": 2.47, "rms_fermi_velocity_1e5_m_per_s": 4.77, "resistivity_times_mean_free_path_1e-16_ohm_m2": 39.3, "lowest_plasma_frequency_eV": 2.47, "highest_plasma_frequency_eV": 2.48, "resistivity_times_mean_free_path_along_best_axis_1e-16_ohm_m2": 38.0, "resistivity_times_mean_free_path_along_worst_axis_1e-16_ohm_m2": 40.0}, "structure": {"cell": {"a": 9.119, "c": 22.232}, "sites": [["Ba", "6c", 0, 0, 0.2577], ["Ba", "18h", 0.1649, 0.8351, 0.5911], ["Pd", "3a", 0, 0, 0], ["Pt", "9e", 0.5, 0, 0]], "relaxed_in": "r²SCAN+rVV10", "starting_structure": "a calculated one from the Alexandria database"}, "ground_state": {"method": "r²SCAN+rVV10", "program": "dft", "energy_above_hull_meV_per_atom": 1, "magnetic_order": "none"}, "notes_on_the_results": {"notes": ["The plasma frequency is 2.48 eV in the ab plane and 2.47 along c, with a root mean square of 2.47. On their own k-mesh, these sums have 0.46 states per eV and atom at the Fermi level.", "The resistivity times λ is 40.0 × 10⁻¹⁶ Ω m² in the ab plane and 38.0 along c, with a harmonic mean of 39.3."]}, "run_times": {"this_property": ["r²SCAN+rVV10 single point with band energies, 7 runs (12 atoms, 108 k-points): from 9 s (bands at 19 k-points) to 40 s (bands at 320 k-points) on 16 vCPUs (AMD EPYC), summing to 3.2 min.", "BoltzTraP2, band interpolation and Boltzmann transport, 4 runs (12 atoms, 7 bands): from 2 s (49 irreducible k-points) to 3 s (344 irreducible k-points) on 4 vCPUs (AMD EPYC), summing to 10 s.", "Together these used 53 vCPU-minutes."]}}